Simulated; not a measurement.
{"formula": "TaNb2Mo3", "space_group": "P4/mmm", "property": "electron–phonon coupling and superconductivity", "method": {"name": "Harmonic phonons and their coupling to the electrons by linear response in PBEsol, with spin–orbit coupling, and then the isotropic Eliashberg equations, with an assumed μ* of 0.13, the conventional value (arXiv:cond-mat/9604124), which we take at the phonons' root mean square energy", "program": "dft", "known_error": "In our tests on 11 heavy superconductors it gave 0.4 to 3.4 times the measured transition temperatures, and typically 0.8 times."}, "notes": ["The mesh of phonons stands for a supercell 13 Å wide. The electrons' smearing of 0.4 eV, with which the phonons were calculated, can hide a weak charge-density wave. For the sums over the Fermi surface, the phonons and their coupling were interpolated onto a much denser mesh.", "With an eighth of the points on the mesh for the Fermi surface, λ comes out within 1%. The full mesh's density of states is within 3% of the converged one. The phonons' own mesh wasn't refined. At q = (0, 0, 0.5), q = (0.5, 0, 0.5) and q = (0.5, 0.5, 0.5) in the reciprocal axes of the cell that is given, where a distortion would double the primitive cell, the phonons are merely interpolated, so an instability there could be missed.", "A transition temperature of zero means that none was found down to 0.1 K.", "It's in PBEsol since we don't run r²SCAN's linear response with spin–orbit coupling."], "caution": "Some of these results are doubtful; see the notes after them.", "values": {"electron_phonon_coupling_lambda": 0.26, "lambda_by_the_element_that_moves": {"Ta": 0.04, "Nb": 0.08, "Mo": 0.13}, "three_lowest_branches_share_of_lambda_percent": 20, "most_strongly_coupled_share_of_the_zone_that_gives_half_of_lambda_percent": 45, "superconducting_temperature_K": 0.0, "superconducting_temperature_at_other_mu_star_K": {"0.10": 0, "0.16": 0}, "superconducting_temperature_anisotropic_K": 0.0, "sommerfeld_coefficient_with_phonon_enhancement_mJ_per_K2_per_mol_of_formula_units": 9.8, "states_of_both_spins_at_fermi_level_per_eV_per_atom": 0.55, "plasma_energy_eV": 7.9, "root_mean_square_fermi_speed_1e6_m_per_s": 0.84, "coupling_weighted_logarithmic_mean_phonon_energy_meV": 21, "coupling_weighted_root_mean_square_phonon_energy_meV": 23, "lambda_times_mean_square_phonon_energy_meV2": 140, "phonon_energy_below_which_half_of_lambda_lies_meV": 23, "highest_phonon_energy_meV": 32}, "structure": {"cell": {"a": 3.217, "c": 9.659}, "sites": [["Ta", "1a", 0, 0, 0], ["Nb", "2g", 0, 0, 0.3331], ["Mo", "1d", 0.5, 0.5, 0.5], ["Mo", "2h", 0.5, 0.5, 0.1669]], "relaxed_in": "r²SCAN", "starting_structure": "a calculated one from the Open Quantum Materials Database"}, "ground_state": {"method": "r²SCAN", "program": "dft", "energy_above_hull_meV_per_atom": 2, "magnetic_order": "none"}, "notes_on_the_results": {"notes": ["The values aren't for the structure given, but for the one to which it relaxes again in PBEsol without spin–orbit coupling, where its volume is 2.1% smaller."]}, "run_times": {"this_property": ["PBEsol single point, 2 runs (6 atoms): 6 s (100 k-points) and 15 s (968 k-points) on 4 vCPUs (Intel Xeon).", "PBEsol relaxation, 2 runs (6 atoms): 17 s (384 k-points, 6 steps) and 23 s (968 k-points, 4 steps) on 4 vCPUs (Intel Xeon).", "PBEsol+SOC DFPT electron–phonon coupling with its ground state, Boltzmann resistivity and Eliashberg equations (6 atoms, 432 k-points, 16-point q-mesh, 8,192-point fine k- and q-mesh): 86 min on 60 vCPUs (Intel Xeon).", "Together these used 86 vCPU-hours."]}}